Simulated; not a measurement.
{"formula": "La3GdO4Cl4", "space_group": "Pmm2", "property": "magnetic ground state among collinear orders", "method": {"name": "r²SCAN", "program": "dft", "known_error": "On compounds whose moments are Gd's in our tests, it told rightly whether a magnet has a net moment or is an antiferromagnet in 74 of 88, and gave a net moment to 14 of the 68 antiferromagnets. Its competing phases and elements may have used any of our builds. Put on one zero, their energies agreed within 0.13 meV per atom in nine of ten, but about one magnetic run in fifty ended in another state."}, "notes": ["The moments are spins alone, and a site's is that within a sphere whose radius is about 0.4 of its atom's shortest bond.", "The gap in r²SCAN is typically 20 to 30% too narrow, by our tests."], "caution": "Some of these results are doubtful; see the notes after them.", "structure": {"cell": {"a": 4.074, "b": 8.146, "c": 6.911}, "sites": [["La", "1a", 0, 0, 0], ["La", "2h", 0.5, 0.2521, 0.3539], ["Gd", "1b", 0, 0.5, 0.0157], ["O", "1c", 0.5, 0, 0.1777], ["O", "1d", 0.5, 0.5, 0.1731], ["O", "2g", 0, 0.256, 0.1757], ["Cl", "1a", 0, 0, 0.5461], ["Cl", "1b", 0, 0.5, 0.553], ["Cl", "2h", 0.5, 0.2553, 0.8123]], "relaxed_in": "r²SCAN", "starting_structure": "a calculated one from the Materials Project"}, "values": {"magnetic_order": "antiferromagnetic", "kind_of_order_is_decided_in_this_method": false, "net_moment_μB_per_formula_unit": 0.0, "site_moments_μB": {"Gd": [6.86, -6.86]}, "list_of_orders": [{"order": "the ground state's order (spins opposed in all of the Gd–Gd pairs at 4.07 Å, none at 6.91 Å and none at 8.15 Å)", "energy_meV_per_magnetic_atom": -0.5}, {"order": "spins opposed in all of the Gd–Gd pairs at 4.07 Å, none at 6.91 Å and all at 8.15 Å", "energy_meV_per_magnetic_atom": -0.5}, {"order": "spins opposed in all of the Gd–Gd pairs at 4.07 Å, all at 6.91 Å and all at 8.15 Å", "energy_meV_per_magnetic_atom": -0.4}, {"order": "spins opposed in all of the Gd–Gd pairs at 4.07 Å, all at 6.91 Å and none at 8.15 Å", "energy_meV_per_magnetic_atom": -0.4}, {"order": "parallel spins", "energy_meV_per_magnetic_atom": 0}]}, "ground_state": {"method": "r²SCAN", "program": "dft", "energy_above_hull_meV_per_atom": 7}, "notes_on_the_results": {"notes": ["By their coarse meshes of k-points, the list's energies can be several meV off.", "The lowest orders that were compared lie within 1 meV per magnetic atom of each other, so in this method the crystal would order only below about 10 K, if at all, unless other pairs of spins couple more strongly.", "The magnetic order is undecided, since the lowest states are too close to rank with confidence. One of them has a net moment of 7.0 μB per formula unit, and the values are for another. Spins are opposed in all of the Gd–Gd pairs at 4.07 Å. The spins form alternating (100) layers, 4.1 Å apart.", "This is the lowest state found from eight collinear starts. The list's distances and energies, per Gd, are from rougher runs with fewer k-points, on the structure relaxed from parallel spins. With the full k-points, and relaxed only where that promised a gain, this state lies 0.5 meV per Gd below parallel spins. Relaxing this order promised next to no gain, so its structure is the one to which the parallel start relaxed. The gap depends on the order: in r²SCAN and on the same k-points, another state, with a net moment of 7.0 μB per formula unit, has a gap that is 0.11 eV narrower. The list leaves out further states, from 0.0 up."]}}